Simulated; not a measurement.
{"formula": "Pd6S", "space_group": "P-31c", "property": "relaxed structure and formation energy", "method": {"name": "r²SCAN", "program": "dft", "known_error": "On alloys and other crystals with few anions or none in our tests, it missed measured formation enthalpies by 0.05 eV per atom and volumes by 1.5% on average. Its competing phases and elements may have used one too. Put on one zero, their energies agreed within 0.13 meV per atom in nine of ten, but about one magnetic run in fifty ended in another state."}, "notes": ["A learned potential took the relaxation's first steps, and DFT finished it. No distortion of lower symmetry was looked for, except any that an order of spins or orbitals brings, so the crystal may be unstable against one.", "The hull is built from a list of measured and predicted phases of these elements, in the same method. Most of those were relaxed by a learned potential and then loosely by DFT, which in a few left the potential's cell as it was.", "In our tests the cohesive energies of 22 transition metals missed by 0.4 eV per atom on average, and a compound carries its elements' errors in proportion.", "The states at the Fermi level are averaged over about 0.1 eV.", "Our list of phases has no other structure of this formula, so none was compared."], "values": {"formation_energy_eV_per_atom": -0.152, "energy_above_hull_meV_per_atom": 4, "cohesive_energy_eV_per_atom": 4.09, "band_gap_eV": 0.0, "states_at_fermi_level_per_eV_per_atom": 0.57, "unenhanced_sommerfeld_coefficient_mJ_per_K2_per_mol_of_atoms": 1.35, "density_g_per_cm3": 10.38, "volume_Å3_per_atom": 15.33, "magnetic_order": "none", "dimensions_of_bonding": 3, "is_polar": false, "nearest_neighbours_Å": {"Pd–S": 2.24}, "neighbours": {"Pd": "1 S at 2.24 Å and 8 Pd at 2.77 to 2.92 Å", "S": "6 Pd at 2.24 Å [SPd₆ octahedron]"}, "lowest_mixture_of_other_formulas": [{"formula": "Pd4S", "space_group": "P-42_1c", "share_of_atoms": 0.714, "formation_energy_eV_per_atom": -0.218, "structure_is_from": "the Materials Project"}, {"formula": "Pd", "share_of_atoms": 0.286}], "energy_above_that_mixture_meV_per_atom": 4}, "structure": {"cell": {"a": 5.083, "c": 9.59}, "sites": [["Pd", "12i", 0.0308, 0.3374, 0.6163], ["S", "2c", "1/3", "2/3", 0.25]], "relaxed_in": "r²SCAN", "before_relaxation": {"source": "a calculated one, made by putting other elements into a structure from the Materials Project or the Crystallography Open Database and relaxing it with the learned potential PET-OMat", "space_group": "P-31c", "cell": {"a": 5.106, "c": 9.755}, "sites": [["Pd", "12i", 0.0262, 0.3361, 0.6163], ["S", "2c", "1/3", "2/3", 0.25]]}}, "notes_on_the_results": {"notes": ["The formation energy is relative to fcc Pd (ferromagnetic in r²SCAN, unlike the real metal; the moments lower it by about 10 meV per atom) and orthorhombic S₈.", "No lower state came from starting with parallel spins."]}, "run_times": {"relaxation_and_ground_state": ["r²SCAN single point, 5 runs (14 atoms): from 7 s (196 k-points, light settings) to 30 s (196 k-points, spin-polarised, light settings) on 4 vCPUs, summing to 83 s.", "r²SCAN relaxation (14 atoms, 256 k-points, 5 steps): 29 s on 4 vCPUs (Intel Xeon 6975P-C).", "r²SCAN single point with band energies (14 atoms, 256 k-points, bands at 144 k-points): 50 s on 4 vCPUs (Intel Xeon Platinum 8259CL).", "Together these used 11 vCPU-minutes."]}}